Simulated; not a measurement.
{"formula": "La2Co2Al2C", "space_group": "C2/m", "property": "Bader charges", "method": {"name": "r²SCAN, with Bader's analysis of the density", "program": "our DFT code", "known_error": "In our tests on over 100 crystals, our DFT code's and VASP's mean charges of an element differed by 0.01 e in the median, and by about 0.3 e at most, in perchlorates, where our DFT code's match a calculation with all the electrons."}, "notes": ["A Bader charge is not an oxidation state: in a salt it's usually smaller, and in an alloy it also counts how the atoms share the space.", "Our own script averages the atoms' charges, and gives any maximum of the density on a bond between two like atoms of a non-metal or metalloid to those atoms.", "Electrons between the atoms, as in an electride, count as an atom's unless the density has a maximum there.", "The remaining notes are on the crystal's structure and ground state.", "r²SCAN puts the magnetic metals Cr, Fe and Co too low in energy beside many of their compounds, so one that has been made can seem unstable, most of all where that element is among its competing phases.", "r²SCAN can give a metal moments that are too large, or that the real one lacks, and can choose the wrong order."], "caution": "The crystal's structure or ground state is in some doubt; see the notes after the results.", "structure": {"cell": {"a": 11.394, "b": 4.186, "c": 7.342, "beta": 130.44}, "sites": [["La", "4i", 0.4456, 0, 0.7071], ["Co", "4i", 0.1854, 0, 0.0881], ["Al", "4i", 0.1797, 0, 0.7554], ["C", "2a", 0, 0, 0]], "relaxed_in": "r²SCAN", "starting_structure": "a calculated one from the Alexandria database"}, "values": {"mean_charges_e": {"La": 1.45, "Co": -1.4, "Al": 0.58, "C": -1.25}, "mean_basin_volumes_Å3": {"La": 22.8, "Co": 21.1, "Al": 16.1, "C": 13.3}}, "ground_state": {"method": "r²SCAN", "program": "our DFT code", "energy_above_hull_meV_per_atom": 55, "magnetic_order": "antiferromagnetic"}, "notes_on_the_results": {"notes": ["The remaining notes are on the crystal's structure and ground state.", "In its magnetic order, a distortion strains the crystal by up to 0.8% and shifts atoms by up to 0.03 Å, which is averaged out in the structure that is given."]}, "run_times": {"this_property": ["Our DFT code, r²SCAN single point with Bader charges (14 atoms, 336 k-points, spin-polarised): 1.9 min on 16 vCPUs (AMD EPYC)."]}}